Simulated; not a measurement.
{"formula": "Ag2ZnSiS4", "space_group": "Pc", "property": "thermal expansion", "method": {"name": "the quasi-harmonic approximation to first order (Grüneisen's relation), by finite displacements in r²SCAN", "program": "The DFT code for the forces and stresses, with our own scripts for the phonons and their sums", "known_error": "In our test of r²SCAN on 31 insulators without moments, mostly simple and all bonded in three dimensions, the mean coefficient near 300 K was typically 9% from the measured one, and nine in ten were within 20%, while the seven whose axes were compared, all uniaxial, were typically 1 × 10⁻⁶/K off along an axis and 4 at worst, which a crystal that expands more may exceed."}, "notes": ["The phonons are frozen waves at 4 special wavevectors, in supercells of up to 32 atoms, with the crystal pulled and pushed by up to 0.8%.", "The modes and the stiffness are kept as at 0 K, so above 300 K a real crystal's coefficient usually rises further than these do.", "The full quasi-harmonic approximation, which lets the crystal soften as it swells and here, as a simplification, takes each frequency as a straight line in the strain, tends to overshoot in insulators.", "The listed modes are at the volume of 0 K, and their Grüneisen parameters are for pressure from all sides. A single mode's is less sure than a group's, above all at a low frequency.", "Left out are defects, melting and other changes of phase, and any anharmonicity beyond the modes' shift with strain.", "A mean coefficient is over the directions, and at one temperature unless a range is named. The bulk moduli are Reuss's bound. Those at 0 and 300 K are the static lattice's at those temperatures' volumes, so they have only the softening that comes from swelling. The modes are grouped by frequency, and their Grüneisen parameters are weighted by heat capacity. Those, the thermal pressures and any compliances are at the volume of 0 K with zero-point motion, and the mean coefficient is the thermal pressure over three times the modulus there.", "Wavevectors q are in the reciprocal axes of the conventional cell.", "The remaining notes are on the crystal's structure and ground state.", "r²SCAN puts Cu's and Ag's filled d levels too high, so such a compound's gap is typically 0.6 to 1.1 eV too narrow, and can close."], "caution": "Some of these results are doubtful; see the notes after them.", "values": {"mean_linear_expansion_at_300_K_1e-6_per_K": 9.3, "expansion_by_axis_at_300_K_1e-6_per_K": {"a": 6.2, "b": 3.1, "c": 12.9}, "principal_expansions_at_300_K_1e-6_per_K": [3.1, 6.1, 18.6], "mean_linear_expansion_by_temperature_1e-6_per_K": {"100 K": 4.8, "200 K": 8.1, "300 K": 9.3, "400 K": 9.8, "500 K": 10.0, "700 K": 10.3, "1000 K": 10.4, "1300 K": null}, "mean_linear_expansion_from_300_to_1000_K_1e-6_per_K": 10.1, "fully_quasi_harmonic_expansion_at_300_K_1e-6_per_K": 9.7, "mean_gruneisen_parameter_at_300_K": 1.03, "mean_frequency_by_third_of_the_modes_cm-1": {"lowest": 62, "middle": 195, "highest": 388}, "gruneisen_parameter_by_third_of_the_modes": {"lowest": 0.5, "middle": 1.6, "highest": 1.1}, "part_of_mean_expansion_by_third_of_the_modes_1e-6_per_K": {"lowest": 1.5, "middle": 4.8, "highest": 2.9}, "thermal_pressure_at_300_K_MPa_per_K": 1.8, "zero_point_swelling_percent_of_volume": 0.55, "volume_at_300_K_Å3_per_atom": 21.07, "density_at_300_K_g_per_cm3": 4.31, "static_bulk_modulus_GPa": 67, "bulk_modulus_at_0_K_GPa": 65, "bulk_modulus_at_300_K_GPa": 64, "heat_capacity_at_constant_pressure_at_300_K_J_per_K_mol_atoms": 22.4, "specific_heat_at_300_K_J_per_g_K": 0.41, "calculated_wavevectors": [{"at": "q = (0, 0, 1/2)", "percent_of_zone": 25.0, "modes_as_cm-1_and_gruneisen_parameter": [[31, -1.7], [31, -1.7], [40, -0.3], [40, -0.3], [44, -0.3], [44, -0.3], [52, 1.2], [52, 1.2], [64, 1.5], [64, 1.5], [70, 1.5], [70, 1.5], [89, 1.2], [89, 1.2], [98, 1.0], [98, 1.0], [107, 1.3], [107, 1.3], [160, 1.8], [160, 1.8], [174, 1.4], [174, 1.4], [188, 1.81], [188, 1.81], [202, 1.58], [202, 1.58], [221, 1.59], [221, 1.59], [241, 1.6], [241, 1.6], [251, 1.28], [251, 1.28], [268, 1.25], [268, 1.25], [302, 1.31], [302, 1.31], [306, 1.33], [306, 1.33], [324, 1.16], [324, 1.16], [394, 0.94], [394, 0.94], [484, 1.01], [484, 1.01], [498, 1.06], [498, 1.06], [527, 0.88], [527, 0.88]]}, {"at": "q = (0, 1/2, 1/2)", "percent_of_zone": 25.0, "modes_as_cm-1_and_gruneisen_parameter": [[36, -1.5], [36, -1.5], [45, 0.6], [45, 0.6], [46, -0.3], [46, -0.3], [50, 0.5], [50, 0.5], [59, 1.3], [59, 1.3], [68, 1.5], [68, 1.5], [95, 1.0], [95, 1.0], [101, 1.1], [101, 1.1], [118, 0.8], [118, 0.8], [158, 2.0], [158, 2.0], [179, 1.34], [179, 1.34], [189, 1.82], [189, 1.82], [205, 1.7], [205, 1.7], [216, 1.53], [216, 1.53], [234, 1.61], [234, 1.61], [252, 1.28], [252, 1.28], [269, 1.35], [269, 1.35], [298, 1.42], [298, 1.42], [311, 1.21], [311, 1.21], [319, 1.16], [319, 1.16], [393, 0.94], [393, 0.94], [488, 1.03], [488, 1.03], [497, 1.02], [497, 1.02], [526, 0.89], [526, 0.89]]}, {"at": "q = (1/2, 0, 0)", "percent_of_zone": 25.0, "modes_as_cm-1_and_gruneisen_parameter": [[34, -0.8], [35, -2.1], [43, 0.5], [44, -0.7], [45, -0.4], [48, 0.5], [51, 0.3], [51, 0.4], [56, 0.9], [58, 0.4], [66, 1.6], [70, 1.4], [91, 1.0], [92, 1.1], [102, 0.9], [102, 0.8], [120, 1.1], [124, 1.1], [160, 2.2], [164, 2.0], [181, 1.6], [182, 1.78], [186, 1.36], [192, 1.36], [196, 1.58], [208, 1.64], [213, 1.85], [224, 1.86], [238, 1.65], [243, 1.48], [247, 1.32], [254, 1.0], [272, 1.41], [273, 1.61], [298, 1.3], [304, 1.25], [305, 1.22], [307, 1.27], [310, 1.17], [320, 1.2], [395, 0.96], [395, 0.95], [487, 0.99], [487, 1.01], [501, 1.01], [509, 0.95], [517, 0.93], [527, 0.89]]}, {"at": "q = (1/2, 1/2, 0)", "percent_of_zone": 25.0, "modes_as_cm-1_and_gruneisen_parameter": [[37, -2.2], [38, -0.7], [43, -0.6], [45, 1.9], [46, -0.6], [50, 0.3], [51, 2.2], [55, 0.5], [56, 0.2], [60, 0.6], [66, 1.2], [69, 2.0], [96, 0.2], [98, 0.3], [101, 0.4], [101, 0.4], [126, 1.2], [129, 1.2], [164, 2.2], [164, 2.3], [181, 1.63], [181, 1.57], [190, 1.66], [193, 1.55], [205, 1.63], [206, 1.62], [216, 1.53], [219, 1.63], [236, 1.67], [239, 1.56], [246, 1.19], [252, 1.17], [276, 1.63], [278, 1.53], [292, 1.34], [297, 1.44], [304, 1.19], [305, 1.0], [309, 1.29], [320, 1.19], [394, 0.96], [395, 0.97], [493, 0.95], [503, 0.95], [503, 1.0], [504, 0.99], [514, 0.9], [523, 0.9]]}]}, "measured": ["Measured: density 4.366 g/cm³ (monoclinic, calculated from X-ray cell)."], "structure": {"cell": {"a": 6.427, "b": 6.553, "c": 10.163, "beta": 128.8}, "sites": [["Ag", "2a", 0, 0.1536, 0], ["Ag", "2a", 0.234, 0.3205, 0.7475], ["Zn", "2a", 0.7418, 0.3142, 0.242], ["Si", "2a", 0.4979, 0.184, 0.4951], ["S", "2a", 0.1529, 0.1994, 0.4816], ["S", "2a", 0.4096, 0.3156, 0.2733], ["S", "2a", 0.6124, 0.1265, 0.0075], ["S", "2a", 0.8166, 0.3406, 0.7188]], "relaxed_in": "r²SCAN", "starting_structure": "a calculated one from the Materials Project"}, "ground_state": {"method": "r²SCAN", "program": "dft", "energy_above_hull_meV_per_atom": 0, "magnetic_order": "none"}, "notes_on_the_results": {"notes": ["As a check, a set that samples the zone more coarsely (one special wavevector, in a supercell of 32 atoms) gives a mean coefficient of 9.5 × 10⁻⁶/K and a mean Grüneisen parameter of 1.05, both at 300 K. In one direction the two sets' coefficients differ by up to 2.0 × 10⁻⁶/K. Both sets were chosen by the learned potentials PET-OMAD and PET-MAD, which give 8.7 and 12.7 × 10⁻⁶/K for the mean coefficient at 300 K, on structures that the potentials relaxed and DFT didn't.", "By 1300 K its length in one direction has changed by over 1.7%, beyond which this first-order theory isn't trusted. At face value, and if the crystal stays solid, its mean coefficient is 10.5 × 10⁻⁶/K at 1300 K, which isn't counted as a result.", "In the coarser set of wavevectors, the Grüneisen parameters of the groups of modes differ by up to 0.08, and their mean frequencies by up to 2%.", "Modes with a negative Grüneisen parameter cancel 8% of what the rest adds to the mean coefficient. In the coarser set that share is 9%.", "In so low a symmetry the expansion's principal directions needn't be the cell's axes. That of the lowest coefficient lies at 90° to a, 0° to b and 90° to c, and that of the highest at 87° to a, 90° to b and 42° to c. At the rate that holds at 300 K, β changes by −0.40° for each 1000 K.", "In DFT the crystal has no imaginary mode at the wavevectors that were calculated for these numbers, near the volume that zero-point motion gives it. It is stable throughout the zone in the learned potentials PET-OMAD, PET-MAD and PET-OMat, on structures that the potentials relaxed and DFT didn't.", "A separate calculation of its harmonic spectrum, by frozen waves, found no imaginary mode at its own wavevectors."]}, "run_times": {"this_property": ["The learned potential PET-OMAD, relaxation, and quasi-harmonic phonons in supercells (16-atom unit cell): 82 s on 16 vCPUs (Intel Xeon).", "The learned potential PET-MAD, relaxation, and quasi-harmonic phonons in supercells (16-atom unit cell): 1.9 min on 16 vCPUs (AMD EPYC).", "The learned potential PET-OMat, relaxation, and quasi-harmonic phonons in supercells (16-atom unit cell): 1.7 min on 16 vCPUs (AMD EPYC).", "r²SCAN single point, 76 runs (16 atoms, 72 k-points): 38 to 66 s each on 4 vCPUs (Intel Xeon), summing to 64 min.", "r²SCAN single point, 768 runs (32 atoms): from 12 s (32 k-points) to 1.9 min (45 k-points) on 16 vCPUs, summing to 8.4 h.", "Together these used 139 vCPU-hours."]}}